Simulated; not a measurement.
{"formula": "C2H2CuN3", "space_group": "P-1", "property": "Bader charges", "method": {"name": "r²SCAN+rVV10, with Bader's analysis of the density", "program": "our DFT code", "known_error": "In our tests on over 100 crystals, our DFT code's and VASP's mean charges of an element differed by 0.01 e in the median, and by about 0.3 e at most, in perchlorates, where our DFT code's match a calculation with all the electrons."}, "notes": ["Sites are numbered by element in the order of the structure's list, and are given only where an element's atoms differ by 0.05 e or more.", "A Bader charge is not an oxidation state: in a salt it's usually smaller, and in an alloy it also counts how the atoms share the space.", "Our own script averages the atoms' charges, and gives any maximum of the density on a bond between two like atoms of a non-metal or metalloid to those atoms.", "The remaining notes are on the crystal's structure and ground state.", "The gap in r²SCAN+rVV10 is typically 20 to 30% too narrow, by our tests."], "values": {"mean_charges_e": {"Cu": 0.68, "C": 1.07, "N": -1.0, "H": 0.09}, "charges_of_unlike_sites_e": {"N1": -0.83, "N2": -0.84, "N3": -0.83, "N4": -1.32, "N5": -0.85, "N6": -1.31, "N7": -1.33, "N8": -1.32, "N9": -0.84, "N10": -0.83, "N11": -0.84, "N12": -0.84}, "mean_basin_volumes_Å3": {"Cu": 15.2, "C": 7.8, "N": 12.0, "H": 6.6}}, "structure": {"cell": {"a": 7.593, "b": 8.417, "c": 10.453, "alpha": 79.82, "beta": 78.66, "gamma": 81.54}, "sites": [["Cu", "2i", 0.0796, 0.1631, 0.472], ["Cu", "2i", 0.1755, 0.6053, 0.7564], ["Cu", "2i", 0.3604, 0.9185, 0.9714], ["Cu", "2i", 0.4153, 0.3222, 0.2648], ["C", "2i", 0.0556, 0.1429, 0.094], ["C", "2i", 0.1773, 0.6031, 0.3701], ["C", "2i", 0.217, 0.016, 0.23], ["C", "2i", 0.2371, 0.0893, 0.7205], ["C", "2i", 0.2599, 0.4675, 0.0208], ["C", "2i", 0.3068, 0.4517, 0.5151], ["C", "2i", 0.3425, 0.9211, 0.5902], ["C", "2i", 0.4159, 0.3358, 0.876], ["N", "2i", 0.0002, 0.2087, 0.2033], ["N", "2i", 0.1061, 0.1257, 0.2921], ["N", "2i", 0.117, 0.6657, 0.4807], ["N", "2i", 0.1915, 0.0212, 0.1052], ["N", "2i", 0.2029, 0.5664, 0.5756], ["N", "2i", 0.2305, 0.0598, 0.5989], ["N", "2i", 0.2804, 0.4578, 0.8911], ["N", "2i", 0.297, 0.4688, 0.3859], ["N", "2i", 0.3461, 0.9776, 0.7832], ["N", "2i", 0.3732, 0.3605, 0.0821], ["N", "2i", 0.4155, 0.8677, 0.6973], ["N", "2i", 0.4748, 0.2736, 0.9873], ["H", "2i", -0.004, 0.1812, 0.0062], ["H", "2i", 0.135, 0.6552, 0.2774], ["H", "2i", 0.1634, 0.1932, 0.7627], ["H", "2i", 0.1604, 0.5524, 0.07], ["H", "2i", 0.3186, 0.9338, 0.2744], ["H", "2i", 0.3696, 0.8587, 0.5055], ["H", "2i", 0.3909, 0.3552, 0.5642], ["H", "2i", 0.4715, 0.2935, 0.7832]], "relaxed_in": "r²SCAN+rVV10", "starting_structure": "a measured one from the Crystallography Open Database"}, "ground_state": {"method": "r²SCAN+rVV10", "program": "our DFT code", "energy_above_hull_meV_per_atom": 212, "magnetic_order": "none"}, "notes_on_the_results": {"notes": ["The remaining notes are on the crystal's structure and ground state.", "Its volume ends 8% smaller than in the measured structure from which it began. The calculation leaves out thermal and zero-point expansion."]}, "run_times": {"this_property": ["Our DFT code, r²SCAN+rVV10 single point with Bader charges (64 atoms, 72 k-points): 65 s on 16 vCPUs (AMD EPYC)."]}}